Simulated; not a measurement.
{"formula": "Bi9Sb", "space_group": "Cm", "property": "Mössbauer parameters", "of": {"nucleus": "121Sb"}, "method": {"name": "r²SCAN+rVV10", "program": "dft", "known_error": "In our tests its isomer shifts missed 16 measured ones by 0.5 mm/s on average, and its quadrupole couplings missed 83 measured ones of various elements, three of them Sb's, by 10% in the median."}, "notes": ["The parameters are for atoms at rest. Velocities are for the γ ray of 37.13 keV. The coupling is eQVzz, for the ground level's tabulated quadrupole moment Q of −543 mb (Stone, IAEA, INDC(NDS)-0833, 2021).", "The isomer shift is against InSb, from the density at the nucleus by a straight line that is fitted to the measured shifts of 16 sites. In our tests that line put InSb itself at +0.47 mm/s, and not at zero. How well it ranks similar crystals hasn't been tested.", "Spin–orbit coupling is left out, which can move the gradients at and beside Bi and Sb. In our tests it moved some heavy elements' by next to nothing, and Bi's in Bi₂Se₃ by over half."], "structure": {"cell": {"a": 24.269, "b": 4.497, "c": 6.558, "beta": 101.04}, "sites": [["Bi", "2a", 0, 0, 0], ["Bi", "2a", 0.011, 0, 0.5417], ["Bi", "2a", 0.1941, 0, 0.1979], ["Bi", "2a", 0.2108, 0, 0.7448], ["Bi", "2a", 0.397, 0, 0.3974], ["Bi", "2a", 0.4125, 0, 0.9434], ["Bi", "2a", 0.5982, 0, 0.5932], ["Bi", "2a", 0.7981, 0, 0.8022], ["Bi", "2a", 0.8099, 0, 0.3443], ["Sb", "2a", 0.6106, 0, 0.148]], "relaxed_in": "r²SCAN+rVV10", "starting_structure": "a guess, made by putting other elements into another crystal's structure, and relaxing or resizing it with learned potentials"}, "values": {"sites": {"Sb": {"isomer_shift_mm_per_s": -2.33, "quadrupole_coupling_mm_per_s": 2.74, "Vzz_1e21_V_per_m2": -6.24, "asymmetry": 0.52, "Vzz_axis": "at 48° to its shortest bond (to Bi)"}}}, "ground_state": {"method": "r²SCAN+rVV10", "program": "dft", "energy_above_hull_meV_per_atom": 4, "magnetic_order": "none"}, "notes_on_the_results": {"notes": ["By Löwdin's projections, Sb's valence shell holds 1.79 s and 3.27 p electrons, of which the p orbital along the axis of Vzz holds 1.15 electrons, and the two across it 1.06 each on average. These counts move charge from anions to cations, so they compare only between sites with like neighbours, and to about 0.03 electron. In our tests an imbalance of under 0.2 electron followed the gradient poorly. In a few test crystals an s electron was worth about −19 mm/s of shift, and a p electron +1.", "The remaining notes are on the crystal's structure and ground state.", "Spin–orbit coupling takes the ground state's density of states at the Fermi level from 0.06 to 0.03 per eV per atom."]}, "run_times": {"this_property": ["r²SCAN+rVV10 single point with electric field gradients, 2 runs (10 atoms): 40 s (560 k-points) and 62 s (1,188 k-points) on 16 vCPUs (AMD EPYC).", "r²SCAN+rVV10 single point (10 atoms, 336 k-points): 32 s on 16 vCPUs (AMD EPYC).", "Together these used 36 vCPU-minutes."]}}